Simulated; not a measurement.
{"formula": "La2Rh2Al", "space_group": "C2/c", "property": "relaxed structure and formation energy", "method": {"name": "r²SCAN", "program": "dft", "known_error": "On alloys and other crystals with few anions or none in our tests, it missed measured formation enthalpies by 0.05 eV per atom and volumes by 1.5% on average. Its competing phases and elements may have used one too. Put on one zero, their energies agreed within 0.13 meV per atom in nine of ten, but about one magnetic run in fifty ended in another state."}, "notes": ["A learned potential took the relaxation's first steps, and DFT finished it. No distortion of lower symmetry was looked for, except any that an order of spins or orbitals brings, so the crystal may be unstable against one.", "The hull is built from a list of measured and predicted phases of these elements, in the same method. Most of those were relaxed by a learned potential and then loosely by DFT, which in a few left the potential's cell as it was.", "In our tests the cohesive energies of 22 transition metals missed by 0.4 eV per atom on average, and a compound carries its elements' errors in proportion.", "The states at the Fermi level are averaged over about 0.1 eV.", "The formation energy is relative to double hcp La, fcc Rh and fcc Al."], "values": {"formation_energy_eV_per_atom": -0.843, "energy_above_hull_meV_per_atom": 2, "cohesive_energy_eV_per_atom": 5.31, "band_gap_eV": 0.0, "states_at_fermi_level_per_eV_per_atom": 0.43, "unenhanced_sommerfeld_coefficient_mJ_per_K2_per_mol_of_atoms": 1.02, "density_g_per_cm3": 7.62, "volume_Å3_per_atom": 22.26, "magnetic_order": "none", "dimensions_of_bonding": 3, "is_polar": false, "nearest_neighbours_Å": {"Rh–Al": 2.57, "La–Rh": 3.0}, "neighbours": {"La": "6 Rh at 3.00 to 3.31 Å, 4 Al at 3.33 to 3.57 Å and 5 La at 3.67 to 3.75 Å", "Rh": "2 Al at 2.57 Å (107° apart), 2 Rh at 2.85 and 3.04 Å and 6 La at 3.00 to 3.31 Å", "Al": "4 Rh at 2.57 Å and 8 La at 3.33 to 3.57 Å [distorted icosahedron]"}, "lowest_mixture_of_other_formulas": [{"formula": "La4Rh3", "space_group": "I-43d", "share_of_atoms": 0.467, "formation_energy_eV_per_atom": -0.736, "structure_is_from": "the Materials Project"}, {"formula": "LaRhAl", "space_group": "Pnma", "share_of_atoms": 0.4, "formation_energy_eV_per_atom": -0.864, "structure_is_from": "the Materials Project"}, {"formula": "RhAl", "space_group": "Pm-3m", "share_of_atoms": 0.133, "formation_energy_eV_per_atom": -1.167, "structure_is_from": "the Materials Project"}], "energy_above_that_mixture_meV_per_atom": 2}, "structure": {"cell": {"a": 10.253, "b": 5.79, "c": 7.784, "beta": 105.48}, "sites": [["La", "8f", 0.1476, 0.1472, 0.1509], ["Rh", "8f", 0.1293, 0.3657, 0.5097], ["Al", "4e", 0, 0.622, 0.25]], "relaxed_in": "r²SCAN", "before_relaxation": {"source": "a calculated one from the Alexandria database", "space_group": "C2/c", "cell": {"a": 10.346, "b": 5.742, "c": 7.806, "beta": 104.66}, "sites": [["La", "8f", 0.1475, 0.1439, 0.1492], ["Rh", "8f", 0.1301, 0.3668, 0.5088], ["Al", "4e", 0, 0.6231, 0.25]]}}, "notes_on_the_results": {"notes": ["Learned potentials relaxed some other structures of this formula and put them higher, and DFT didn't calculate them. The nearest is in space group P4/mbm, and is estimated to lie about 125 meV per atom higher.", "The relaxed crystal is itself among the listed phases, one from Alexandria.", "No lower state came from starting with parallel or opposed spins."]}, "run_times": {"relaxation_and_ground_state": ["The learned potential PET-MAD, first guess at the structure, which DFT may not use (10 atoms): 20 s on 4 vCPUs (AMD EPYC).", "r²SCAN single point, 2 runs (10 atoms): 17 s (144 k-points, light settings) and 31 s (48 k-points, spin-polarised) on 4 vCPUs (AMD EPYC).", "r²SCAN single point, 9 runs: from 11 s (10 atoms, 144 k-points, spin-polarised, light settings) to 29 s (20 atoms, 72 k-points, spin-polarised, light settings) on 16 vCPUs (AMD EPYC), summing to 2.6 min.", "r²SCAN relaxation (10 atoms, 192 k-points, 7 steps): 22 s on 16 vCPUs (AMD EPYC).", "r²SCAN single point with band energies (10 atoms, 200 k-points, bands at 297 k-points): 32 s on 16 vCPUs (AMD EPYC).", "Together these used 60 vCPU-minutes."]}}